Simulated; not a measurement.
{"material": "amorphous TiO₂", "defect": "Ru in place of Ti", "method": "These results are calculated by density functional theory, in the hybrid HSE06 unless a key names another functional. The film is modelled by 6 periodic cells, with no surface, which were chosen from 8 for a low energy and a wide gap. First the learned potential PET-MAD-S 1.6 quenched them from the melt at about 50 K/ps, with springs to keep hot anions from pairing. r²SCAN then aged each by keeping whichever of over 100 local disturbances lowered it, and r²SCAN+rVV10 relaxed it to zero stress. Plain r²SCAN then relaxed its atoms once more. Each site is a random Ti atom of a cell. The film only relaxes about the defect, and isn't melted or annealed with it, so an impurity that was there during growth may be bonded otherwise. Our plane-wave PAW DFT code relaxed each charge at fixed volume and spin, first in r²SCAN (500 eV) from distorted starts and from the neighbouring charges' structures, and then in HSE06 (450 eV) from the best of those, at Γ. Spin–orbit coupling and zero-point motion are left out. Charged cells have Kumagai and Oba's correction, and vertical levels that of Gake et al., both in our own code, with the film's dielectric constants from perturbation theory in r²SCAN, at Γ in one to three of its cells.", "known_error": "In our tests, mostly on vacancies, H and main-group guests in oxides and nitrides, a site's thermodynamic level in HSE06 moved by 0.05 eV in VASP at the same structures (root mean square), by 0.2 in a cell four times as large, and by 0.2 with 60% more starts, which moved a mean of six sites by 0.1. Most hardly moved, and a few by 1 eV or more. Those starts moved HSE06's vertical levels by 0.4 eV, and formation energies in both HSE06 and r²SCAN by 0.2, apart from two sites in Si₃N₄. Where we compared them, HSE06's gaps of such cells lay from about 1.5 eV under measured ones (SiO₂ and AlN) to about 1 over (Nb₂O₅), so whether a level near an edge is in a real film's gap isn't settled.", "check_against_measurements": "In HSE06, eleven vertical levels in amorphous oxides were 0.9 eV from measured absorption, photoemission and detrapping energies (root mean square), which misses our bar of 0.6, though an absorption also has the attraction that these leave out. The error in a change was 1.2 eV, against 2.1 for predicting none. HSE06's thermodynamic levels in two silicate glasses failed against redox potentials in melts: under 80% of pairs were in order, and changes were worse than predicting none. A melt compensates each charge and these cells don't, and the errors follow the defect's charge, by about 1 eV for each unit.", "definitions": "A level is the Fermi level at which two relaxed charges are equal in energy, whatever barrier lies between them. A vertical level keeps the atoms of its first charge, and has no attraction between electron and hole. Each method's edges are its own highest filled and lowest empty levels of the same cell with nothing added. They can be tail states, and they and the film's own traps can lie on the miscoordinated atoms that a fast quench leaves. U is the level at which a charge gains an electron less that at which it loses one. It is given only at sites where every carrier is on or beside the defect, and the spin on the Ru changes in both steps with no bond between anions made or broken, so its mean needn't be the difference of the mean levels. A carrier counts as spread if under about half of it lies in a sphere of 15 atoms' volume. So small a cell can't hold a shallow, hydrogen-like state. A state with no unpaired electron is spin-restricted. Each method has its own state of each charge, which is the lowest that it found, except that one with a spread carrier has to be 0.7 eV lower to count, and one with a carrier trapped elsewhere 0.5 eV. Charges that weren't tried can be lower, as the film itself can trap further carriers. A bond is any contact within 0.45 Å of the covalent radii's sum that no third atom bridges at over 80°. Formation energies have the Fermi level at the method's own valence edge, and exchange atoms with hcp Ru and ω-Ti. They leave out what the glass itself gained, where undoing the defect shows a gain. If the Ru held all the change, its formal valence would be the charge plus 4. An atom's spin or share is that in its Voronoi cell.", "charges_tried": ["+2", "+1", "0", "−1", "−2"], "site": "2 of 6", "place_angstrom": [3.12, 1.49, 5.43], "bonds_of_the_Ti_that_was_there_in_r2scan": "O at 1.76, O at 1.87, O at 1.97, O at 1.99, O at 2.08, O at 2.62 Å", "the_host_cells_atoms_by_number_of_bonds_in_r2scan": {"O": {"2": 16, "3": 46, "4": 10}, "Ti": {"5": 8, "6": 26, "7": 2}}, "structure_before_relaxing_made_from_the_r2scan_host": {"lattice_angstrom": [[10.793, -0.065, -0.27], [-0.067, 10.968, -0.284], [-0.276, -0.288, 10.715]], "positions_angstrom": {"O1": [7.68, 6.9, 1.8], "O2": [7.91, 8.21, 5.47], "O3": [10.62, 1.47, -0.19], "O4": [2.48, 8.18, 9.56], "O5": [7.06, 0.1, 5.81], "O6": [9.34, 9.24, 10.44], "O7": [0.48, 2.34, 2.52], "O8": [8.64, 2.74, 4.87], "O9": [9.69, 10.28, 5.7], "O10": [10.11, 0.92, 4.14], "O11": [2.57, 9.88, 7.36], "O12": [8.84, 8.46, 7.78], "O13": [8.07, 4.98, 10.7], "O14": [4.33, 8.24, 6.93], "O15": [4.32, 9.82, 9.29], "O16": [4.97, 2.05, 4.67], "O17": [9.86, 8.01, 3.84], "O18": [8.25, 10.81, 8.24], "O19": [2.88, 0.3, 4.16], "O20": [3.62, 3.24, 7.32], "O21": [2.43, 6.11, 8.13], "O22": [8.29, 9.58, 2.93], "O23": [10.29, 6.23, 5.7], "O24": [3.7, 8.66, 4.06], "O25": [3.19, 6.56, 1.28], "O26": [7.42, 1.4, 3.32], "O27": [0.3, 3.58, 5.52], "O28": [8.16, 3.48, 1.76], "O29": [2.38, 2.29, 10.95], "O30": [8.43, 4.74, 6.47], "O31": [6.6, 2.62, 6.76], "O32": [1.12, 6.57, 0.01], "O33": [5.7, 4.17, 8.3], "O34": [7.05, 7.51, 9.61], "O35": [1.03, 5.68, 3.93], "O36": [1.36, 1.11, 6.26], "O37": [6.39, 9.19, 7.71], "O38": [5.96, 7.65, 3.84], "O39": [5.81, 10.2, 2.46], "O40": [5.01, 2.38, 9.98], "O41": [9.69, 2.17, 7.36], "O42": [9.18, 0.67, 1.75], "O43": [7.97, 2.4, 9.58], "O44": [7.0, 10.34, -0.1], "O45": [4.77, 6.48, 9.31], "O46": [5.75, 0.61, 8.55], "O47": [2.72, 3.16, 4.46], "O48": [0.59, 8.34, 7.14], "O49": [8.39, 5.83, 3.86], "O50": [1.73, 4.38, 1.92], "O51": [5.93, 4.85, 0.42], "O52": [4.22, 0.58, 0.74], "O53": [0.42, 10.17, 2.49], "O54": [2.4, 7.18, 5.72], "O55": [1.58, -0.3, 0.36], "O56": [0.13, 0.1, 8.54], "O57": [4.55, 3.57, 2.22], "O58": [5.46, 7.79, 1.02], "O59": [10.3, 5.99, 1.4], "O60": [1.02, 9.45, 4.84], "O61": [9.71, 6.04, 8.53], "O62": [3.93, 5.65, 4.1], "O63": [3.25, 9.34, 1.69], "O64": [4.84, 5.87, 6.65], "O65": [3.21, 4.57, 9.9], "O66": [4.19, 0.79, 6.79], "O67": [9.92, 4.03, 3.16], "O68": [1.45, 7.81, 3.03], "O69": [10.62, 3.69, 10.07], "O70": [6.11, 4.32, 4.86], "O71": [7.11, 6.44, 7.26], "O72": [6.73, 1.64, 0.95], "Ti73": [6.8, 1.71, 5.08], "Ti74": [9.37, 1.26, 8.88], "Ti75": [2.88, 6.72, -0.52], "Ti76": [1.0, 2.9, 0.78], "Ti77": [0.69, 7.38, 4.84], "Ti78": [9.46, 4.66, 4.98], "Ti79": [4.55, 10.14, 7.52], "Ti80": [5.34, 11.38, 10.14], "Ti81": [0.75, 10.3, 6.89], "Ti82": [3.88, 4.9, 8.06], "Ti83": [4.17, 7.09, 5.09], "Ti84": [10.0, 9.93, 3.7], "Ti85": [7.85, 7.73, 3.62], "Ti86": [5.73, 7.37, 8.01], "Ti87": [4.15, 3.65, 0.41], "Ti88": [9.19, 2.19, 3.0], "Ti89": [4.51, 3.84, 3.96], "Ti90": [1.5, 6.31, 1.97], "Ti91": [8.02, 9.75, 6.44], "Ti92": [6.54, 4.63, 6.6], "Ti93": [3.15, 10.07, -0.01], "Ti94": [9.02, 6.75, 7.08], "Ti95": [10.62, 10.78, 0.53], "Ti96": [1.13, 3.84, 3.64], "Ti97": [7.22, 3.37, 0.14], "Ti98": [9.9, 5.3, 10.18], "Ti99": [4.94, 8.68, 2.54], "Ti100": [7.38, 0.04, 2.01], "Ti101": [5.18, 2.3, 7.91], "Ti102": [2.29, 7.95, 7.55], "Ti103": [6.54, 6.63, 0.21], "Ti104": [10.45, 1.89, 5.76], "Ti105": [2.18, 9.62, 3.31], "Ti106": [7.88, 9.18, 9.34], "Ti107": [8.73, 5.3, 2.02], "Ru108": [3.12, 1.49, 5.43]}}, "gap_in_hse06_ev": 4.27, "gap_in_r2scan_ev": 3.01, "levels": [{"charges": "+2/+1", "above_valence_edge_in_hse06_ev": 1.2, "below_conduction_edge_in_hse06_ev": 3.07, "above_valence_edge_in_r2scan_ev": 0.65}, {"charges": "+1/0", "above_valence_edge_in_hse06_ev": 1.97, "below_conduction_edge_in_hse06_ev": 2.31, "above_valence_edge_in_r2scan_ev": 1.46}, {"charges": "0/−1", "above_valence_edge_in_hse06_ev": 2.7, "below_conduction_edge_in_hse06_ev": 1.57, "above_valence_edge_in_r2scan_ev": 2.11}, {"charges": "−1/−2", "above_valence_edge_in_hse06_ev": 3.46, "below_conduction_edge_in_hse06_ev": 0.82, "above_valence_edge_in_r2scan_ev": 2.62}], "vertical_levels": [{"from_charge": "+2", "to_charge": "+1", "above_valence_edge_in_hse06_ev": 2.49, "below_conduction_edge_in_hse06_ev": 1.78}, {"from_charge": "+1", "to_charge": "+2", "above_valence_edge_in_hse06_ev": 0.11, "below_conduction_edge_in_hse06_ev": 4.16}, {"from_charge": "+1", "to_charge": "0", "above_valence_edge_in_hse06_ev": 3.04, "below_conduction_edge_in_hse06_ev": 1.23}, {"from_charge": "0", "to_charge": "+1", "above_valence_edge_in_hse06_ev": 1.13, "below_conduction_edge_in_hse06_ev": 3.14}, {"from_charge": "0", "to_charge": "−1", "above_valence_edge_in_hse06_ev": 3.47, "below_conduction_edge_in_hse06_ev": 0.8}, {"from_charge": "−1", "to_charge": "0", "above_valence_edge_in_hse06_ev": 1.97, "below_conduction_edge_in_hse06_ev": 2.3}, {"from_charge": "−1", "to_charge": "−2", "above_valence_edge_in_hse06_ev": 4.11, "below_conduction_edge_in_hse06_ev": 0.16}, {"from_charge": "−2", "to_charge": "−1", "above_valence_edge_in_hse06_ev": 2.74, "below_conduction_edge_in_hse06_ev": 1.53}], "u_by_charge_in_hse06_ev": {"+1": 0.76, "0": 0.73, "−1": 0.76}, "states_in_hse06": [{"charge": "+2", "unpaired_electrons": 2, "carriers": "on or beside the defect", "lowest_of_the_charges_tried_at_fermi_levels": "below 1.20 eV", "formation_energy_in_r2scan_ev": 5.18, "correction_included_in_hse06_ev": 0.29, "bonds_of_the_added_Ru": "O at 1.69, O at 1.72, O at 1.91, O at 1.98, O at 2.02 Å", "atoms_with_most_spin": [{"atom": "Ru108", "spin": 1.14}, {"atom": "O66", "spin": 0.32, "from_the_added_atom_angstrom": 1.7, "bonds": "Ru at 1.72, Ti at 2.13 Å"}, {"atom": "O19", "spin": 0.25, "from_the_added_atom_angstrom": 1.7, "bonds": "Ru at 1.69, Ti at 2.13 Å"}], "other_minima": [{"uncorrected_energy_over_this_in_hse06_ev": 0.18, "unpaired_electrons": 4, "carriers": "some trapped elsewhere in the film"}, {"uncorrected_energy_over_this_in_hse06_ev": 0.33, "unpaired_electrons": 0}], "unpaired_electrons_tried_in_either_method": [0, 2, 4], "starts": {"HSE06": 3, "r²SCAN": 18}, "largest_force_ev_per_angstrom": 0.021, "relaxed_positions_of_atoms_that_moved_over_0.15_angstrom": {"O19": [2.85, 0.42, 3.88], "O20": [3.81, 3.18, 7.46], "O33": [5.84, 4.32, 8.36], "O46": [5.42, 0.68, 8.45], "O66": [3.99, 0.43, 6.35], "Ti101": [5.36, 2.53, 8.08], "Ti105": [2.1, 9.41, 3.22], "Ru108": [3.17, 1.41, 5.21]}}, {"charge": "+1", "unpaired_electrons": 3, "carriers": "on or beside the defect", "lowest_of_the_charges_tried_at_fermi_levels": "above 1.20 eV and below 1.97 eV", "formation_energy_in_r2scan_ev": 5.82, "correction_included_in_hse06_ev": 0.1, "bonds_of_the_added_Ru": "O at 1.78, O at 1.79, O at 1.96, O at 2.02, O at 2.04 Å", "atoms_with_most_spin": [{"atom": "Ru108", "spin": 1.9}, {"atom": "O66", "spin": 0.39, "from_the_added_atom_angstrom": 1.8, "bonds": "Ru at 1.79, Ti at 1.92 Å"}, {"atom": "O19", "spin": 0.32, "from_the_added_atom_angstrom": 1.8, "bonds": "Ru at 1.78, Ti at 1.93 Å"}], "other_minima": [{"uncorrected_energy_over_this_in_hse06_ev": 0.25, "unpaired_electrons": 1}], "unpaired_electrons_tried_in_either_method": [1, 3], "starts": {"HSE06": 2, "r²SCAN": 11}, "largest_force_ev_per_angstrom": 0.013, "relaxed_positions_of_atoms_that_moved_over_0.15_angstrom": {"O11": [2.53, 9.83, 7.53], "O19": [2.82, 0.4, 4.01], "O20": [3.82, 3.1, 7.37], "O33": [5.8, 4.29, 8.36], "O46": [5.45, 0.66, 8.47], "O66": [4.08, 0.19, 6.34], "Ti101": [5.37, 2.49, 8.06]}}, {"charge": "0", "unpaired_electrons": 2, "carriers": "on or beside the defect", "lowest_of_the_charges_tried_at_fermi_levels": "above 1.97 eV and below 2.70 eV", "formation_energy_in_r2scan_ev": 7.29, "bonds_of_the_added_Ru": "O at 1.82, O at 1.94, O at 1.99, O at 2.03, O at 2.09, O at 2.22 Å", "atoms_with_most_spin": [{"atom": "Ru108", "spin": 1.45}, {"atom": "O19", "spin": 0.25, "from_the_added_atom_angstrom": 1.8, "bonds": "Ru at 1.82, Ti at 1.85 Å"}], "other_minima": [{"uncorrected_energy_over_this_in_hse06_ev": 0.77, "unpaired_electrons": 4}], "unpaired_electrons_tried_in_either_method": [0, 2, 4], "starts": {"HSE06": 2, "r²SCAN": 13}, "largest_force_ev_per_angstrom": 0.026, "relaxed_positions_of_atoms_that_moved_over_0.15_angstrom": {"O20": [3.61, 3.15, 7.12], "O48": [0.6, 8.4, 7.31], "Ti83": [4.03, 7.11, 5.16], "Ru108": [3.2, 1.65, 5.53]}}, {"charge": "−1", "unpaired_electrons": 1, "carriers": "on or beside the defect", "lowest_of_the_charges_tried_at_fermi_levels": "above 2.70 eV and below 3.46 eV", "formation_energy_in_r2scan_ev": 9.4, "correction_included_in_hse06_ev": -0.03, "bonds_of_the_added_Ru": "O at 1.92, O at 1.95, O at 2.03, O at 2.08, O at 2.14, O at 2.25 Å", "atoms_with_most_spin": [{"atom": "Ru108", "spin": 0.8}], "other_minima": [{"uncorrected_energy_over_this_in_hse06_ev": 0.81, "unpaired_electrons": 3}], "unpaired_electrons_tried_in_either_method": [1, 3, 5], "starts": {"HSE06": 2, "r²SCAN": 12}, "largest_force_ev_per_angstrom": 0.022, "relaxed_positions_of_atoms_that_moved_over_0.15_angstrom": {"O48": [0.59, 8.4, 7.33], "Ti77": [0.68, 7.38, 4.68], "Ti83": [4.02, 7.1, 5.16], "Ti105": [2.23, 9.75, 3.39], "Ru108": [3.19, 1.69, 5.55]}}, {"charge": "−2", "unpaired_electrons": 0, "carriers": "on or beside the defect", "lowest_of_the_charges_tried_at_fermi_levels": "above 3.46 eV", "formation_energy_in_r2scan_ev": 12.02, "correction_included_in_hse06_ev": 0.04, "bonds_of_the_added_Ru": "O at 2.00, O at 2.00, O at 2.06, O at 2.07, O at 2.20, O at 2.24 Å", "other_minima": [{"uncorrected_energy_over_this_in_hse06_ev": 0.27, "unpaired_electrons": 2, "carriers": "some trapped elsewhere in the film"}], "unpaired_electrons_tried_in_either_method": [0, 2, 4], "starts": {"HSE06": 2, "r²SCAN": 11}, "largest_force_ev_per_angstrom": 0.013, "relaxed_positions_of_atoms_that_moved_over_0.15_angstrom": {"O47": [2.58, 3.19, 4.23], "O48": [0.61, 8.42, 7.32], "O66": [4.29, 0.75, 6.93], "Ti77": [0.7, 7.4, 4.66], "Ti83": [4.03, 7.06, 5.15], "Ti105": [2.27, 9.8, 3.38], "Ru108": [3.28, 1.77, 5.54]}}]}